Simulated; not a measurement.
{"property": "hyperfine couplings of a paramagnetic defect, as ESR and ENDOR would see them", "host": "polar orthorhombic HfO₂", "formula": "HfO2", "defect": "F on a site of O next to an interstitial H", "symbol": "F_O–H_i", "charge": -1, "spin_S": "1/2", "lies_on": "site 1 of O's 2 kinds (3 Hf at a mean 2.10 Å in the crystal)", "method": "Every coupling is calculated by DFT, and not measured, in the plane-wave PAW program VASP 6.6.1 (a patched build), with the tensors as in Szász, Hornos, Marsman and Gali (Phys. Rev. B 88, 075202). Each is under its method's name: the screened hybrid HSE06; DD-PBE0, an unscreened hybrid with a share of 1/ε∞ = 0.212 of exact exchange (with ε∞ from r²SCAN in our DFT code); the meta-GGA r²SCAN; or the GGA PBEsol. With less exact exchange a trapped carrier tends to spread further. The cell has 144 sites, on r²SCAN's lattice from our DFT code, with the Γ point alone, a cutoff of 400 eV and the PAW files F, H, Hf_sv and O. The starting structure and the spin came from an earlier search over sites, shapes and spins, in r²SCAN and HSE06 in our DFT code. HSE06 relaxed it at that spin, aiming at forces under 0.05 eV/Å. Each method was then made self-consistent at that one structure and spin, from HSE06's orbitals. The contact term includes VASP's perturbative term for the core's polarisation at F and O, which VASP finds with a GGA's potential in every method. It leaves out the frozen core's polarisation at Hf. No quadrupole coupling is given for Hf, as the field gradient there depends too much on the PAW file or on spin–orbit coupling. The calculation is scalar-relativistic, with no spin–orbit coupling, and so has no g shift and no orbital term. It has no vibrations either. Nuclear spins, moments and abundances are from EasySpin's table, after Stone (IAEA INDC(NDS)-0658 and 0650).", "lab_check": "Couplings of a host's own d metal, or of a guest like it, with spin in its d shell are hardly checked, and may be as poor as those of other transition metals. For transition-metal guests' own nuclei, the method missed its check against 28 measured couplings: HSE06's median error in a coupling's size was 39%, with 8 within 30%. DD-PBE0's was 39%, r²SCAN's 51% and PBEsol's 48%. Even the 16 d³ and d⁵ ions of V to Fe, which have little orbital moment, were all too small in size in HSE06, by 30 to 57%. The 5 d⁷ and d⁸ ions of Co, Ni and Cu, whose orbital term is left out, were all too large, by 15 to 216%. For nuclei other than transition-metal guests' own, the method passed its check against 73 measured couplings of 45 centres: HSE06's median error in a coupling's size was 7%, with 65 within 30%. DD-PBE0's was 7%, r²SCAN's 10% and PBEsol's 19%. HSE06's median error in 16 measured quadrupole couplings' sizes was 8%, and 58 of 71 centres had the point group of their source's model. Signs weren't checked, and many of the measured values were read from abstracts or from others' tables. Another 8 measured centres have no finished calculation.", "known_error": "In tests in HSE06 on a few centres, the largest coupling of the atom with the most spin changed by up to 7% in a cell twice as large (5 centres, in SiC, AlN, Si₃N₄ and HfO₂), by up to 3% with a higher cutoff and finer grids (9 centres), and by under 1% when relaxed further (10). In the first two of those tests, weaker couplings changed by up to 11% and 6%. All of those were at the Γ point. For five more centres in smaller cells of InGaZnO₄, In₂O₃ and ZnO, three of them at a mean-value point, the higher cutoff and finer grids changed none by over 4%. In narrower gaps the spin reaches further, and the errors are larger: for Se⁺ in Si, in PBEsol, 512 sites on a mesh changed the nearest Si's coupling by about 20%, and a weaker one by over a factor of two. Each PAW file was tested on a few small radicals or free ions, against all-electron X2C in PySCF in the same functional, with the coupling's operator by our own code. Each isotope below has VASP's error in a for the worst test with s-like spin, and for the worst with pure p or d spin, whose a comes from polarisation alone, where there was such a test. Those errors are percentages of the all-electron HSE06 value, and a positive one lies on the side away from zero. With p or d spin, much of r²SCAN's and PBEsol's difference from HSE06 in a is this error in the core's treatment, so b and the atoms' spins compare the functionals more fairly. The field gradients weren't tested in that way. Quadrupole couplings of B, Zn, Ga, Ge and In may be somewhat off. Searching 61 defects again, with three times the random moves, found a lower state at 7 of their 183 stable charges (4%).", "definitions": "Couplings are for H = S·A·I, with the state's whole spin S, and include the sign of the isotope's magnetic moment. The isotropic part a is the contact term. The axial part b is half of the dipolar principal value of largest size, so an axial tensor has a + 2b along its axis and a − b across it. At g = 2, 28.0 MHz splits a line by 1 mT. Vzz is the electric field gradient's principal value of largest size, and η is |Vxx − Vyy|/|Vzz|. In the methods other than HSE06, b and Vzz are from the principal values whose axes lie nearest to HSE06's. An atom's spin is the net spin, in electrons, of all the space that is nearer to it than to any other atom, so a vacancy's is shared among its neighbours. The parts by angular momentum are those within its PAW sphere, which misses much of a diffuse orbital and can take in some of a neighbour's. Places are in Å from the defect's middle. They and the axes are in the Cartesian frame of the primitive cell below. A small v is a vacancy.", "notes": ["In the search this charge was never the lowest, at any Fermi level in the gap, so it would be seen only out of equilibrium, as after light or irradiation.", "Spin lies in the d shell of Hf. Except in high-spin d⁵ and octahedral d³, the missing orbital term can change its couplings by up to a factor of three, or even their sign.", "In the search for starts this host's cell held electrons even around isovalent Zr, so a weakly held electron may be partly the host's own."], "structure_in_HSE06": {"in_words": "One F lies 0.73 Å from a 3-fold site of O, with 1 H at 2.09 Å, 4 Hf at 2.09 to 2.67 Å and 6 O at 2.41 to 2.69 Å. One H lies between the sites, with 3 Hf at 1.98 to 2.19 Å, 1 F at 2.09 Å and 3 O at 2.22 to 2.33 Å. Those two atoms are 2.09 Å apart.", "atoms_as_element_x_y_z_spin": ["F -0.15 0.42 -0.95 0.04", "H 0.15 -0.42 0.95 0.09", "Hf -1.75 -0.83 0.59 0.27", "Hf 0.42 -0.99 2.89 0.01", "Hf 0.46 -1.03 -2.32 0.00", "Hf 0.74 1.65 0.54 0.18", "O 1.28 0.82 2.40 0.00", "O -1.45 -0.16 2.60 0.07", "O -0.66 -2.47 1.68 0.01", "O -1.30 0.04 -3.03 0.00", "O -0.86 2.77 -0.87 0.01", "O 2.02 -1.96 1.62 0.00", "O 1.38 0.66 -2.98 0.00", "O -0.77 -2.13 -0.88 0.01", "O -2.74 0.68 -0.43 0.07", "Hf -2.16 1.69 -2.16 0.01", "O 2.45 0.68 -0.29 0.01", "O 1.81 -1.91 -0.94 0.00"]}, "spin_on_all_atoms_by_element": {"HSE06": {"F": 0.04, "H": 0.09, "Hf": 0.58, "O": 0.29}, "DD-PBE0": {"F": 0.04, "H": 0.09, "Hf": 0.58, "O": 0.3}, "r²SCAN": {"F": 0.04, "H": 0.08, "Hf": 0.59, "O": 0.29}, "PBEsol": {"F": 0.03, "H": 0.07, "Hf": 0.58, "O": 0.3}}, "isotopes": {"¹⁹F": {"I": "1/2", "γ/2π_MHz/T": 40.078, "natural_abundance_percent": 100.0, "tests_on_radicals": {"with s-like spin": {"all_electron_a_in_HSE06_MHz": 999, "VASP's_error_percent": {"HSE06": -1, "r²SCAN": 7, "PBEsol": 0}}, "with pure p spin": {"all_electron_a_in_HSE06_MHz": 153, "VASP's_error_percent": {"HSE06": 32, "r²SCAN": 205, "PBEsol": 59}}, "VASP's_error_in_b_in_HSE06_percent": 1}}, "¹H": {"I": "1/2", "γ/2π_MHz/T": 42.577, "natural_abundance_percent": 99.9885, "tests_on_radicals": {"with s-like spin": {"all_electron_a_in_HSE06_MHz": 1440, "VASP's_error_percent": {"HSE06": 0, "r²SCAN": 1, "PBEsol": 0}}}}, "¹⁷⁷Hf": {"I": "7/2", "γ/2π_MHz/T": 1.728, "Q_barn": 3.37, "natural_abundance_percent": 18.6, "tests_on_radicals": {"with pure d spin": "none", "with s-like spin": {"all_electron_a_in_HSE06_MHz": 511, "VASP's_error_percent": {"HSE06": 10, "r²SCAN": 10, "PBEsol": 12}}, "VASP's_error_in_b_in_HSE06_percent": -7}}, "¹⁷O": {"I": "5/2", "γ/2π_MHz/T": -5.774, "Q_barn": -0.0256, "natural_abundance_percent": 0.038, "tests_on_radicals": {"with s-like spin": {"all_electron_a_in_HSE06_MHz": -275, "VASP's_error_percent": {"HSE06": 3, "r²SCAN": 15, "PBEsol": 6}}, "with pure p spin": {"all_electron_a_in_HSE06_MHz": -58.8, "VASP's_error_percent": {"HSE06": 5, "r²SCAN": 69, "PBEsol": 19}}, "VASP's_error_in_b_in_HSE06_percent": 2}}}, "about_the_shells": "No symmetry was imposed on the runs. The approximate point group has those of the crystal's operations that keep the nearby atoms within 0.07 Å (0.2 Å in a flexible network, if its bonds match), and the main spins and their couplings within 15%, in HSE06 or on a mesh if one was run. Spins and tensors are averaged over it, since the supercell and its k-point often have less symmetry than the defect. Where they split like nuclei by more than that, the group found is too low. A shell is the nuclei of one element that lie about as far from the defect's middle and whose principal values match within about 5% of the largest, by symmetry or by chance. Its values are their mean, and its place, neighbours and axis are those of one of them. Only the defect's own atoms, those with the most spin and the most strongly coupled are given, and none that lies nearly as close to the defect's image in the next cell. The values are for one frozen structure, whose spin can be gathered on fewer atoms than ESR finds. A real centre that hops or tunnels between like distortions shows their average, and one on another of the host's sites may differ.", "approximate_point_group": "C1", "shells": [{"nucleus": "¹⁹F", "count": 1, "role": "the defect's own", "place_Å": "-0.15 0.42 -0.95", "from_the_nearest_atom_with_the_most_spin_Å": 2.54, "neighbours": "1 H at 2.09 Å and 4 Hf at 2.09 to 2.67 Å", "spin_on_each_atom": {"HSE06": 0.038, "DD-PBE0": 0.038, "r²SCAN": 0.037, "PBEsol": 0.035}, "spin_in_its_sphere_in_HSE06": {"s": 0.001, "p": 0.007}, "isotropic_a_MHz": {"HSE06": 62.9, "DD-PBE0": 62.1, "r²SCAN": 73.5, "PBEsol": 51.9}, "core's_part_of_a_in_HSE06_MHz": -10.7, "axial_b_MHz": {"HSE06": 21.7, "DD-PBE0": 21.6, "r²SCAN": 23.4, "PBEsol": 19.1}, "principal_values_in_HSE06_MHz": [106, 42.0, 40.5], "axis_of_b_in_HSE06": "-0.65 0.14 0.75"}, {"nucleus": "¹H", "count": 1, "role": "the defect's own", "place_Å": "0.15 -0.42 0.95", "from_the_nearest_atom_with_the_most_spin_Å": 1.98, "neighbours": "3 Hf at 1.98 to 2.19 Å, 1 F at 2.09 Å and 1 O at 2.22 Å", "spin_on_each_atom": {"HSE06": 0.087, "DD-PBE0": 0.086, "r²SCAN": 0.082, "PBEsol": 0.075}, "spin_in_its_sphere_in_HSE06": {"s": -0.005, "p": 0.002}, "isotropic_a_MHz": {"HSE06": -20.8, "DD-PBE0": -20.1, "r²SCAN": -19.8, "PBEsol": -15.2}, "axial_b_MHz": {"HSE06": 5.88, "DD-PBE0": 5.81, "r²SCAN": 5.73, "PBEsol": 5.18}, "principal_values_in_HSE06_MHz": [-30.2, -23.1, -9.0], "axis_of_b_in_HSE06": "-0.63 0.77 -0.12"}, {"nucleus": "¹⁷⁷Hf", "count": 1, "place_Å": "0.74 1.65 0.54", "from_the_nearest_atom_with_the_most_spin_Å": 3.52, "neighbours": "6 O at 2.10 to 2.41 Å, 1 F at 2.13 Å and 1 H at 2.19 Å", "spin_on_each_atom": {"HSE06": 0.178, "DD-PBE0": 0.177, "r²SCAN": 0.182, "PBEsol": 0.171}, "spin_in_its_sphere_in_HSE06": {"s": 0.003, "p": 0.004, "d": 0.143}, "isotropic_a_MHz": {"HSE06": 71.9, "DD-PBE0": 72.4, "r²SCAN": 62.1, "PBEsol": 71.9}, "axial_b_MHz": {"HSE06": 6.75, "DD-PBE0": 6.93, "r²SCAN": 5.96, "PBEsol": 6.92}, "principal_values_in_HSE06_MHz": [85.4, 68.7, 61.7], "axis_of_b_in_HSE06": "0.82 0.52 -0.26"}, {"nucleus": "¹⁷⁷Hf", "count": 1, "role": "the one with the most spin in HSE06", "place_Å": "-1.75 -0.83 0.59", "neighbours": "1 H at 1.98 Å, 6 O at 2.07 to 2.58 Å and 1 F at 2.54 Å", "spin_on_each_atom": {"HSE06": 0.27, "DD-PBE0": 0.265, "r²SCAN": 0.262, "PBEsol": 0.233}, "spin_in_its_sphere_in_HSE06": {"s": 0.003, "p": 0.003, "d": 0.23}, "isotropic_a_MHz": {"HSE06": 39.9, "DD-PBE0": 42.3, "r²SCAN": 36.4}, "axial_b_MHz": {"HSE06": 6.1, "DD-PBE0": 6.32, "r²SCAN": 4.67, "PBEsol": 6.41}, "principal_values_in_HSE06_MHz": [52.1, 35.6, 32.0], "axis_of_b_in_HSE06": "0.25 0.96 0.12"}, {"nucleus": "¹⁷O", "count": 1, "place_Å": "-1.45 -0.16 2.60", "from_the_nearest_atom_with_the_most_spin_Å": 2.14, "neighbours": "3 Hf at 2.04 to 2.14 Å and 1 H at 2.31 Å", "spin_on_each_atom": {"HSE06": 0.07, "DD-PBE0": 0.07, "r²SCAN": 0.069, "PBEsol": 0.067}, "spin_in_its_sphere_in_HSE06": {"s": 0.002, "p": 0.02}, "isotropic_a_MHz": {"HSE06": -15.0, "DD-PBE0": -15.0, "r²SCAN": -18.8, "PBEsol": -14.0}, "core's_part_of_a_in_HSE06_MHz": 3.41, "axial_b_MHz": {"HSE06": -5.61, "DD-PBE0": -5.59, "r²SCAN": -5.83, "PBEsol": -4.9}, "principal_values_in_HSE06_MHz": [-26.2, -9.67, -9.1], "axis_of_b_in_HSE06": "0.37 0.67 -0.65", "quadrupole_coupling_eQVzz/h_MHz": {"HSE06": 1.78, "DD-PBE0": 1.74, "r²SCAN": 1.64, "PBEsol": 1.53}, "η_in_HSE06": 0.03}, {"nucleus": "¹⁷⁷Hf", "count": 1, "place_Å": "0.45 4.09 2.94", "from_the_nearest_atom_with_the_most_spin_Å": 5.88, "neighbours": "7 O at 2.03 to 2.26 Å", "spin_on_each_atom": {"HSE06": 0.009, "DD-PBE0": 0.009, "r²SCAN": 0.01, "PBEsol": 0.011}, "spin_in_its_sphere_in_HSE06": {"s": 0.001, "d": 0.008}, "isotropic_a_MHz": {"HSE06": 23.3, "DD-PBE0": 24.0, "r²SCAN": 23.0, "PBEsol": 27.9}, "axial_b_MHz": {"HSE06": 0.43, "DD-PBE0": 0.45, "r²SCAN": 0.41, "PBEsol": 0.49}, "principal_values_in_HSE06_MHz": [24.2, 23.2, 22.5], "axis_of_b_in_HSE06": "0.04 0.78 0.63"}, {"nucleus": "¹⁷O", "count": 1, "place_Å": "-2.74 0.68 -0.43", "from_the_nearest_atom_with_the_most_spin_Å": 2.07, "neighbours": "3 Hf at 2.07 to 2.15 Å", "spin_on_each_atom": {"HSE06": 0.068, "DD-PBE0": 0.068, "r²SCAN": 0.065, "PBEsol": 0.063}, "spin_in_its_sphere_in_HSE06": {"s": 0.001, "p": 0.021}, "isotropic_a_MHz": {"HSE06": -10.9, "DD-PBE0": -10.7, "r²SCAN": -14.1, "PBEsol": -8.32}, "core's_part_of_a_in_HSE06_MHz": 3.7, "axial_b_MHz": {"HSE06": -5.35, "DD-PBE0": -5.35, "r²SCAN": -5.43, "PBEsol": -4.71}, "principal_values_in_HSE06_MHz": [-21.6, -5.6, -5.42], "axis_of_b_in_HSE06": "0.55 0.62 0.56", "quadrupole_coupling_eQVzz/h_MHz": {"HSE06": 1.93, "DD-PBE0": 1.88, "r²SCAN": 1.72, "PBEsol": 1.54}, "η_in_HSE06": 0.45}, {"nucleus": "¹⁷O", "count": 1, "place_Å": "-0.61 2.76 1.70", "from_the_nearest_atom_with_the_most_spin_Å": 3.93, "neighbours": "4 Hf at 2.10 to 2.24 Å", "spin_on_each_atom": {"HSE06": 0.061, "DD-PBE0": 0.061, "r²SCAN": 0.059, "PBEsol": 0.058}, "spin_in_its_sphere_in_HSE06": {"s": 0.001, "p": 0.012}, "isotropic_a_MHz": {"HSE06": -12.4, "DD-PBE0": -12.3, "r²SCAN": -15.2, "PBEsol": -9.59}, "core's_part_of_a_in_HSE06_MHz": 2.1, "axial_b_MHz": {"HSE06": -3.64, "DD-PBE0": -3.69, "r²SCAN": -3.85, "PBEsol": -3.42}, "principal_values_in_HSE06_MHz": [-19.7, -8.78, -8.68], "axis_of_b_in_HSE06": "0.60 0.74 0.31", "quadrupole_coupling_eQVzz/h_MHz": {"HSE06": -1.43, "DD-PBE0": -1.43, "r²SCAN": -1.49, "PBEsol": -1.43}, "η_in_HSE06": 0.36}], "agreement_between_methods": {"about": "Each is against HSE06. The overlap is 1 − Σ|s − s′|/Σ(|s| + |s′|) over all atoms, and is 1 where their spins are the same. The counts and the mean are over the shells above that have a principal value of 5 MHz or more in HSE06, and the mean is of the changes' sizes, in the principal value whose axis lies nearest to that of HSE06's largest. DD-PBE0 has nearly HSE06's share of exact exchange in this host, so their agreement is little test.", "DD-PBE0": {"overlap_of_the_atoms'_spins": 0.99, "shells_with_the_same_sign_of_a": "8 of 8", "same_strongest_shell": true, "mean_change_in_the_largest_principal_value_percent": 2}, "r²SCAN": {"overlap_of_the_atoms'_spins": 0.98, "shells_with_the_same_sign_of_a": "8 of 8", "same_strongest_shell": true, "mean_change_in_the_largest_principal_value_percent": 12}, "PBEsol": {"overlap_of_the_atoms'_spins": 0.93, "shells_with_the_same_sign_of_a": "8 of 8", "same_strongest_shell": true, "mean_change_in_the_largest_principal_value_percent": 16}}, "host_crystal": {"space_group": "Pca2_1", "primitive_cell_Å": ["0.0000 5.0301 0.0000", "0.0000 0.0000 5.0588", "5.2461 0.0000 0.0000"], "supercell_matrix": [[-2, 1, -1], [1, -2, -1], [-1, -2, 1]], "nearest_image_Å": 12.4}, "run_times": ["a rough start in PBEsol or PBEsol+U, an HSE06 relaxation, and the couplings in HSE06 and then in the three other methods, in VASP (145 atoms): 5,530 s on 16 vCPUs (AMD EPYC)."]}